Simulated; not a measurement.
{"formula": "Ca2AuIn3", "space_group": "Pmm2", "property": "Mössbauer parameters", "of": {"nucleus": "197Au"}, "method": {"name": "r²SCAN", "program": "dft", "known_error": "Those of linear gold(I) were 11 to 38% too small, and those of square-planar gold(III) up to 1.9 mm/s off, most of all where the measured one is near zero."}, "notes": ["Spin–orbit coupling is left out, which can move the gradients at and beside Au and In. In our tests it moved some heavy elements' by next to nothing, and Bi's in Bi₂Se₃ by over half.", "The line was fitted to shifts from −1.47 to +2.45 mm/s, so one outside that range may be further off."], "values": {"sites": {"Au": {"isomer_shift_mm_per_s": null, "quadrupole_splitting_mm_per_s": 4.11, "Vzz_1e21_V_per_m2": 38.7, "asymmetry": 0.09, "Vzz_axis": "along a"}}}, "structure": {"cell": {"a": 3.719, "b": 4.861, "c": 8.476}, "sites": [["Ca", "1a", 0, 0, 0], ["Ca", "1b", 0, 0.5, 0.4628], ["Au", "1c", 0.5, 0, 0.3086], ["In", "1c", 0.5, 0, 0.6346], ["In", "1d", 0.5, 0.5, 0.1523], ["In", "1d", 0.5, 0.5, 0.8136]], "relaxed_in": "r²SCAN", "starting_structure": "a calculated one from the Alexandria database"}, "ground_state": {"method": "r²SCAN", "program": "dft", "energy_above_hull_meV_per_atom": 44, "magnetic_order": "none"}, "notes_on_the_results": {"notes": ["The parameters are for atoms at rest. Velocities are for the γ ray of 77.3 keV. The splitting has the sign of eQVzz, for the ground level's tabulated quadrupole moment Q of +547 mb (Stone, IAEA, INDC(NDS)-0833, 2021).", "At Au the isomer shift comes out as +3.90 mm/s.", "By Löwdin's projections in the DFT code, Au's d orbitals hold 9.66 electrons, and dxy + dx²−y² − (dxz + dyz)/2 − dz² is −0.07, with z along the axis of Vzz. These counts move charge from anions to cations, so they compare only between sites with like neighbours, and to about 0.03 electron. A positive imbalance makes Vzz more positive, but uneven p orbitals, which aren't counted, often outweigh it.", "The isomer shift is against a source in Pt, from the density at the nucleus by a straight line that is fitted to the measured shifts of 12 sites. It misses those by nearly a fifth of their range, so the shift isn't given as a value."]}, "run_times": {"this_property": ["r²SCAN single point with electric field gradients (6 atoms, 2,520 k-points): 67 s on 4 vCPUs (Intel Xeon).", "r²SCAN single point with electric field gradients on a coarser k-mesh as a check (6 atoms, 1,248 k-points): 70 s on 4 vCPUs (Intel Xeon).", "r²SCAN single point (6 atoms, 540 k-points): 46 s on 4 vCPUs (Intel Xeon).", "Together these used 12 vCPU-minutes."]}}